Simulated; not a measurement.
{"formula": "Nb3NiN", "space_group": "Cmcm", "property": "orbital make-up of the electronic states", "method": {"name": "r²SCAN, with Löwdin's projections of the states", "program": "our DFT code", "known_error": "In our tests on 61 crystals, our DFT code and VASP agreed within 0.05 eV on a centre and 1 point on a share nine times in ten, but another choice of orbitals often changes a share by 10 to 60% of itself, and typically moves a centre by 0.1 eV, or by 0.3 for an early metal's d and 0.7 for a metal's p."}, "notes": ["Our DFT code projects the states on free atoms' orbitals, made orthogonal by Löwdin's method, and our own script averages over energy, so counts and shares are approximate.", "A shell's centre is the mean energy of the middle 80% of its filled states, over all its element's atoms, and its marks are the means around their 10% and 90% points. Its count includes its share of the bonds, so a formally empty shell has one too.", "What a shell has below the lowest energy that is counted, as in the 2s bands of N, O and F, is left out, so its count can be short.", "Energies are from the Fermi level, and states are counted down to −12 eV. A shell may have gaps between its marks, so its centre is a mean and needn't be a level. Weight in a distant band can pull a mark far out, and the centre too.", "Densities of states are of both spins, and are converged to about 5%, except beside narrow peaks and in dips. Those at the Fermi level are averaged over about 0.1 eV, so beside a steep edge they take in its tail.", "The rest of the states lies in shells that aren't named, such as most elements' outer s, or in no orbital, as between the atoms. Most metals' empty p shells aren't projected on, so their neighbours' counts and shares take in part of that weight."], "caution": "The crystal's structure or ground state is in some doubt; see the notes after the results.", "values": {"filled_shells": {"Nb 4d": {"electrons_per_atom": 4.0, "centre_eV": -2.67, "lower_mark_eV": -6.1, "upper_mark_eV": -0.4}, "Ni 3d": {"electrons_per_atom": 8.7, "centre_eV": -2.53, "lower_mark_eV": -3.5, "upper_mark_eV": -0.9}, "N 2p": {"electrons_per_atom": 4.0, "centre_eV": -6.06, "lower_mark_eV": -7.0, "upper_mark_eV": -3.6}}, "states_at_the_fermi_level_per_eV_per_atom": 1.06, "mean_states_per_eV_per_atom_in_ranges_from_the_fermi_level": {"−1.5 to 0 eV": 0.76, "−0.3 to 0 eV": 0.89, "0 to 0.3 eV": 0.9, "0 to 1.5 eV": 0.62}, "shares_at_the_fermi_level_percent": {"Nb 4d": 70, "Ni 3d": 21, "N 2p": 2, "the rest": 8}, "states_at_the_fermi_level_per_eV_per_atom_of_its_element": {"Nb 4d": 1.23, "Ni 3d": 1.11, "N 2p": 0.093}}, "structure": {"cell": {"a": 3.212, "b": 10.383, "c": 8.296}, "sites": [["Nb", "4c", 0, 0.0576, 0.25], ["Nb", "8f", 0, 0.3653, 0.0542], ["Ni", "4c", 0, 0.7475, 0.25], ["N", "4a", 0, 0, 0]], "relaxed_in": "r²SCAN", "starting_structure": "a calculated one from the Alexandria database"}, "ground_state": {"method": "r²SCAN", "program": "our DFT code", "energy_above_hull_meV_per_atom": 93, "magnetic_order": "ferromagnetic", "kind_of_order_is_decided_in_this_method": false}, "notes_on_the_results": {"notes": ["Within 1.5 eV of the Fermi level the density of states, per eV and atom and averaged over about 0.1 eV, is highest (1.07) at +0.05 eV. It stays above half of that from −1.93 to +0.62 eV, which reaches beyond those 1.5 eV. Within 1.5 eV of the Fermi level it is lowest (0.48) at +0.75 eV.", "The remaining notes are on the crystal's structure and ground state.", "The magnetic order is undecided, since the lowest states are too close to rank with confidence. DFT often gives a metal weak moments that the real one lacks, so this one's may not be real."]}, "run_times": {"this_property": ["Our DFT code, r²SCAN single point with density of states, 2 runs (10 atoms, 3,528-point k-mesh for the density of states, spin-polarised): 1.9 min (720 k-points) and 3.5 min (2,023 k-points) on 16 vCPUs (Intel Xeon)."]}}